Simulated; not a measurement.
{"formula": "BaReH9", "space_group": "P6_3/mmc", "property": "elastic stiffness", "method": {"name": "r²SCAN, from the stresses under strains of about 1% with the atoms relaxed, at 0 K", "program": "dft", "known_error": "In our tests of r²SCAN on semiconductors and insulators without moments, the bulk modulus was typically 6% from the measured one (167 crystals), and the shear modulus 4%, mostly too high (57)."}, "notes": ["The constants are the independent ones, in Voigt's notation, with x along a and y in the plane of a and b.", "The first three moduli are a polycrystal's, as Hill's means of Reuss's and Voigt's bounds, and they give the sound speeds and the Debye temperature. The hydrostatic bulk modulus is a single crystal's, in the limit of zero pressure. The minimum conductivity is Cahill's estimate of what vibrations alone would carry in the same solid fully disordered, at high temperature, and isn't the crystal's.", "An elastically stable crystal can still have unstable vibrations.", "The values leave out spin–orbit coupling.", "The remaining notes are on the crystal's structure and ground state.", "The gap in r²SCAN is typically 20 to 30% too narrow, by our tests.", "With spin–orbit coupling a gap in r²SCAN is usually too narrow, so it needn't be nearer the real one than the gap without."], "structure": {"cell": {"a": 5.202, "c": 9.664}, "sites": [["Ba", "2a", 0, 0, 0], ["Re", "2c", "1/3", "2/3", 0.25], ["H", "6h", 0.1493, 0.2986, 0.25], ["H", "12k", 0.4672, 0.9344, 0.1262]], "relaxed_in": "r²SCAN", "starting_structure": "a calculated one from the Materials Project"}, "values": {"bulk_modulus_GPa": 34.1, "shear_modulus_GPa": 18.9, "young_modulus_GPa": 47.8, "poisson_ratio": 0.27, "elastically_stable": true, "elastic_constants_GPa": {"C11": 51.3, "C12": 20.3, "C13": 23.4, "C33": 76.4, "C44": 21.5}, "density_g_per_cm3": 4.88, "hydrostatic_bulk_modulus_GPa": 33.4, "bulk_modulus_bounds_GPa": [33.4, 34.8], "shear_modulus_bounds_GPa": [18.6, 19.2], "universal_anisotropy_index": 0.2, "bulk_over_shear_modulus": 1.81, "young_moduli_along_x_y_z_GPa": [40.2, 40.2, 61.1], "linear_compressibilities_along_x_y_z_per_TPa": [12.1, 12.1, 5.67], "longitudinal_sound_speed_km_per_s": 3.49, "transverse_sound_speed_km_per_s": 1.97, "mean_sound_speed_km_per_s": 2.19, "debye_temperature_K": 299, "minimum_lattice_thermal_conductivity_W_per_m_K": 0.87}, "measured": ["The measured bulk modulus is 23.9 ± 1 GPa, from a fit up to 32.9 GPa, at room temperature, by x-ray diffraction under pressure, on a powder (Wanene, thesis, 2011).", "A bulk modulus that is fitted to volumes under pressure depends on how fast the fit lets it rise with pressure, and can be off by several per cent. At room temperature it also tends to lie below its value at 0 K.", "Measured: density 4.86 g/cm³."], "ground_state": {"method": "r²SCAN", "program": "dft", "energy_above_hull_meV_per_atom": 0, "magnetic_order": "none"}, "run_times": {"this_property": ["r²SCAN relaxation in a fixed cell for the elastic constants, 5 runs (22 atoms, 108 k-points): from 8 s (3 steps) to 14 s (5 steps) on 16 vCPUs (AMD EPYC), summing to 52 s."]}}